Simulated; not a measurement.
{"material": "amorphous Hf₈₀Y₁₁Ti₉ oxide", "nominal_atomic_percent": {"Hf": 27.16, "O": 66.04, "Ti": 3.06, "Y": 3.74}, "how_its_cells_were_made": "The learned potential PET-MAD-S 1.6 cooled 6 melts of about 101 atoms (starting temperature 4300 to 4500 K) at 94 to 99 K/ps, with its pressure corrected to DFT's, to 45% of their starting temperature, and then to 300 K in a few ps. VASP, in r²SCAN+rVV10 without spin, then relaxed each glass's atoms and volume at 0 K. Springs kept the hot anions from pairing. So fast a quench leaves more disorder than a real glass has, and the composition may really crystallise or unmix.", "cell": "Number 2 of 6. One cell's values scatter about the glass's.", "atoms_in_the_cell": {"Hf": 27, "O": 66, "Ti": 3, "Y": 4}, "structure": {"method": "A learned potential's quench, last relaxed in r²SCAN+rVV10 by our DFT code.", "cubic_cell_side_angstrom": 10.815, "positions_angstrom": {"Hf": [[5.38, 3.79, 0.83], [0.7, 1.84, 10.44], [7.37, 7.16, 7.91], [0.37, 9.74, 0.75], [2.5, 4.76, 10.79], [8.51, 3.2, 0.35], [7.27, 6.81, 0.21], [0.68, 1.02, 4.26], [6.21, 1.87, 3.61], [5.56, 4.28, 5.82], [7.28, 7.74, 4.7], [2.47, 8.25, 5.63], [3.79, 0.66, 5.33], [10.39, 5.34, 9.61], [8.42, 10.37, 9.58], [3.51, 1.12, 1.44], [4.59, 6.41, 3.19], [2.02, 7.85, 8.74], [10.6, 8.75, 4.09], [10.3, 6.25, 6.64], [4.03, 8.37, 0.12], [7.74, 4.92, 3.22], [5.18, 9.82, 7.61], [8.54, 0.21, 5.69], [2.97, 3.53, 3.45], [1.5, 6.68, 2.33], [4.38, 5.69, 8.38]], "O": [[9.85, 1.75, 1.2], [10.35, 4.18, 7.72], [4.62, 2.7, 2.44], [7.21, 0.62, 2.31], [0.9, 5.95, 0.44], [9.04, 9.95, 0.83], [3.99, 4.08, 7.22], [1.71, 9.61, 4.31], [4.06, 9.52, 5.87], [8.79, 5.83, 8.28], [9.43, 1.92, 6.53], [4.14, 8.85, 8.96], [10.33, 3.45, 10.27], [4.64, 0.9, 7.23], [6.97, 3.48, 4.53], [10.77, 10.54, 2.72], [3.11, 6.92, 7.25], [8.16, 6.92, 3.1], [1.69, 0.41, 0.78], [8.05, 8.2, 9.63], [1.66, 4.66, 9.02], [2.25, 2.82, 0.58], [8.8, 5.41, 0.2], [10.52, 10.46, 5.46], [0.31, 8.24, 2.08], [6.58, 8.67, 6.71], [9.19, 4.74, 5.41], [5.91, 5.93, 7.07], [1.93, 1.12, 5.97], [1.28, 1.86, 8.58], [0.98, 5.21, 5.83], [6.99, 3.35, 7.23], [0.0, 6.56, 3.8], [3.7, 4.88, 1.8], [0.42, 7.91, 5.85], [8.56, 7.22, 6.17], [9.56, 4.23, 2.86], [1.84, 8.74, 10.56], [6.11, 6.44, 9.51], [8.52, 9.37, 4.27], [2.41, 1.5, 3.23], [2.8, 7.03, 4.07], [7.18, 3.23, 1.97], [5.95, 8.2, 0.79], [0.26, 6.95, 8.46], [6.48, 10.62, 8.96], [8.13, 1.56, 9.93], [3.31, 6.62, 9.93], [5.52, 8.16, 3.74], [4.51, 2.52, 4.99], [6.31, 5.87, 4.53], [10.6, 10.76, 9.78], [4.19, 10.13, 1.0], [4.9, 1.87, 0.1], [4.32, 4.31, 9.96], [1.84, 9.33, 7.5], [4.67, 0.36, 3.38], [4.05, 4.88, 4.45], [1.44, 4.7, 2.82], [3.39, 7.4, 1.74], [6.83, 3.73, 10.23], [9.31, 1.32, 3.97], [6.23, 5.62, 1.73], [6.68, 0.67, 5.17], [8.96, 10.35, 7.63], [1.0, 3.05, 4.62]], "Ti": [[9.08, 0.54, 2.26], [8.81, 3.56, 6.82], [0.03, 4.67, 4.12]], "Y": [[0.42, 0.11, 7.55], [6.03, 2.02, 8.94], [5.92, 9.73, 2.34], [1.72, 3.49, 7.07]]}}, "density": {"method": "The volume that VASP's r²SCAN+rVV10 gave after the learned potential's quench.", "known_error": "It was 4% from the measured density (root mean square) in 45 oxide glasses and dense films.", "g_per_cm3": 8.37}, "thermal_conductivity": {"method": "Calculated by the harmonic theory of Allen and Feldman, in r²SCAN+rVV10 without spin, by our plane-wave PAW DFT code. That relaxed the cell's atoms again at its volume, to 0.003 eV/Å, and found its force constants by perturbation theory, at 500 eV and Γ. They were interpolated to 4×4×4 wavevectors, with the long-ranged forces of the Born charges. A mode's diffusivity sums its couplings to the others by the heat flux, and we gave that sum's delta function a Gaussian's standard deviation of 1.1 meV, which is four spacings of the lower half of the modes. The modes have Bose–Einstein statistics, and the structure is frozen at every temperature. Anharmonicity, the long free paths of sound waves, any electrons' heat and a film's interfaces are left out.", "known_error": "It usually reads low, and it failed its check on films. For about 55 bulk oxide glasses at room temperature, it gave a median 0.8 of the measured value, and 0.65 to 1.1 for eight in ten. About a quarter of those were measured as diffusivities, which we multiplied by our own heat capacities. For 19 oxide and nitride films the median was 0.8 too, but that range was 0.5 to 1.6, and it predicted the changes between one laboratory's films no better than assuming none. In–Zn and In–Ga–Zn oxides read 0.45 to 0.75, and no oxide of Hf or Zr could be checked. Other temperatures are nearly unchecked, and the cold values can be much lower still, as Si₃N₄'s was at 100 K.", "at_300_k_w_per_m_k": 0.85, "along_x_y_and_z_at_300_k_w_per_m_k": [0.802, 0.895, 0.853], "by_temperature_w_per_m_k": {"100 K": 0.415, "150 K": 0.575, "200 K": 0.697, "250 K": 0.786, "300 K": 0.85, "400 K": 0.93, "500 K": 0.974, "600 K": 1.0}}, "dielectric_response": {"method": "Perturbation theory in r²SCAN+rVV10 by our DFT code, on a shifted 2×2×2 mesh, with the ions' part from the harmonic modes at Γ. One soft mode can dominate that part in a cell.", "known_error": "These weren't themselves checked against measurements. In 356 oxide cells both constants were a median 2% above those of a method in VASP, whose static constant erred by about 25% against measured oxides. That one was 1.6 to 1.8 times too high for five of nine films with much La or Zr, and only 0.4 to 0.6 of the four highest measured constants, those of Nb₂O₅, SrTa₂O₆, LaLuO₃ and a bismuth borate.", "electronic_dielectric_constant": 4.35, "static_dielectric_constant": 18.9, "mean_born_charges_e": {"Hf": 5.01, "O": -2.5, "Ti": 4.57, "Y": 3.96}}, "run_times": ["r²SCAN+rVV10 relaxation, perturbation theory with a field and Allen–Feldman sums in our DFT code (100 atoms): 975 s on 16 vCPUs (AMD EPYC)."]}